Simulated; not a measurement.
{"formula": "UMn2", "space_group": "Fd-3m", "property": "electric field gradients and quadrupole couplings", "method": {"name": "r²SCAN", "program": "dft", "known_error": "In our tests on 74 crystals, none a known magnet or with a U, 83 quadrupole couplings lay typically 10% from the measured ones, but small ones can be far off, and in four salts with nearly degenerate d orbitals Fe's Mössbauer splittings were mostly 1.6 to 3 times too large."}, "notes": ["The gradients are for atoms at rest. Vzz is the tensor's principal value of largest size. A coupling is the size of eQVzz/h, for the isotope's tabulated quadrupole moment Q (Stone, IAEA, INDC(NDS)-0833, 2021).", "Spin–orbit coupling is left out, which can move the gradients at and beside U. In our tests it moved some heavy elements' by next to nothing, and Bi's in Bi₂Se₃ by over half.", "The gradients are those of the magnetic state, whose order, uneven filling of the orbitals or slight distortion can give a site a gradient or an asymmetry that the structure's symmetry forbids. Where it makes a site's atoms differ, the largest is given. An NQR line leaves out the hyperfine field of that order, which would split it.", "The remaining notes are on the crystal's structure and ground state.", "A partly filled 5f shell has several states in r²SCAN, and a calculation can end in one that is up to 0.1 eV per atom above the lowest, with another gap and another ranking of the magnetic orders. In our tests, r²SCAN's volumes for metals with moments on uranium ran from 4% too small to 7% too large.", "DFT can miss strong correlation in the 5f bands of uranium, so the real states at the Fermi level may be quite different.", "r²SCAN can give a metal moments that are too large, or that the real one lacks, and can choose the wrong order.", "r²SCAN's large moments on Mn made several metals' volumes over 5% too large in our tests."], "caution": "The crystal's structure or ground state is in some doubt; see the notes after the results.", "values": {"sites": {"U": {"Vzz_1e21_V_per_m2": 0.0}, "Mn": {"Vzz_1e21_V_per_m2": -5.04, "asymmetry": 0.0, "Vzz_axis": "along ⟨111⟩", "isotope": "55Mn", "quadrupole_coupling_size_MHz": 40.2, "highest_NQR_line_MHz": 12.1}}}, "structure": {"origin_choice": 2, "cell": {"a": 7.31}, "sites": [["U", "8a", 0.125, 0.125, 0.125], ["Mn", "16d", 0.5, 0.5, 0.5]], "relaxed_in": "r²SCAN", "starting_structure": "a measured one from the Crystallography Open Database"}, "ground_state": {"method": "r²SCAN", "program": "dft", "energy_above_hull_meV_per_atom": 121, "magnetic_order": "ferrimagnetic"}, "notes_on_the_results": {"notes": ["Among the atoms of Mn, Vzz lies along 4 different directions.", "By Löwdin's projections, Mn's d orbitals hold 5.72 electrons, and dxy + dx²−y² − (dxz + dyz)/2 − dz² is −0.07, with z along the axis of Vzz. These counts move charge from anions to cations, so they compare only between sites with like neighbours, and to about 0.03 electron. A positive imbalance makes Vzz more positive, but uneven p orbitals, which aren't counted, often outweigh it.", "The remaining notes are on the crystal's structure and ground state.", "Its volume ends 8% larger than in the measured structure from which it began, which is beyond the usual error.", "The crystal's relaxation began in space group Imma with 6 atoms in the primitive cell, and ended within 0.03 Å of the higher symmetry of space group Fd-3m.", "The ground state's moments on uranium are the spins alone, without the orbital moments that spin–orbit coupling brings. The real moments on uranium, and their order, may be quite different, and in many such metals they vanish."]}, "run_times": {"this_property": ["r²SCAN single point with electric field gradients (6 atoms, 16×16×16 k-mesh, spin-polarised): 29 s on 16 vCPUs (AMD EPYC).", "r²SCAN single point with electric field gradients (6 atoms, 12×12×12 k-mesh, spin-polarised): 34 s on 4 vCPUs (AMD EPYC).", "r²SCAN single point (6 atoms, 1,024 k-points, spin-polarised): 30 s on 4 vCPUs (AMD EPYC).", "Together these used 12 vCPU-minutes."]}}